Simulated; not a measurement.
{"formula": "B6P", "space_group": "R-3m", "property": "surface energy and band edges", "of": {"face": "(0 0 0 1)", "termination": "3 B, with P at 0.54 Å, 3 B at 1.05 Å and 3 B at 1.73 Å beneath it as cut"}, "method": {"name": "r²SCAN on a slab, with HSE06 for the band edges that are marked so", "program": "dft", "known_error": "In our tests on ten faces, ionisation energies were on average 0.4 eV off in HSE06 and 0.8 in r²SCAN, and up to 1.1 and 1.7 too low (MgO), and seven faces' affinities 0.3 and 0.4 eV off on average, and up to 0.9 and 1.2; the surface energy is untested."}, "notes": ["The band edges are the crystal's own, and leave out the face's states in the gap.", "The cut breaks 9.7 B–B (1.74 Å) and 3.2 P–P (2.24 Å) bonds per nm², for the two new faces together.", "The slab is bare and stoichiometric. A learned potential (PET-OMat) chose its cut and starting positions, from which r²SCAN relaxed it, with its middle held. A reconstruction may have been missed.", "The remaining notes are on the crystal's structure and ground state.", "The gap in r²SCAN is typically 20 to 30% too narrow, by our tests."], "caution": "Some of these results are doubtful; see the notes after them.", "values": {"surface_energy_J_per_m2": 3.0, "ionisation_energy_eV": 6.61, "electron_affinity_eV": 3.94, "ionisation_energy_hse06_eV": 6.85, "electron_affinity_hse06_eV": 3.64, "gap_at_face_eV": 1.67, "filled_surface_states_above_valence_top_eV": 0.87, "empty_surface_states_below_conduction_bottom_eV": 0.13, "tensile_surface_stress_averaged_over_directions_N_per_m": -3.3, "outer_atoms_move_out_from_slab_middle_A": {"B": -0.17}}, "structure": {"cell": {"a": 5.98, "c": 11.829}, "sites": [["B", "18h", 0.1046, 0.8954, 0.3826], ["B", "18h", 0.1555, 0.8445, 0.5284], ["P", "6c", 0, 0, 0.0949]], "relaxed_in": "r²SCAN", "starting_structure": "a calculated one from the Materials Project", "slab": {"atoms": 70, "thickness_A": 19.7, "surface_cell": {"a": 5.98, "b": 5.98, "gamma": 120.0}}}, "ground_state": {"method": "r²SCAN", "program": "dft", "energy_above_hull_meV_per_atom": 0, "magnetic_order": "none"}, "notes_on_the_results": {"notes": ["Another cut of this face, which the learned potential puts about as low or lower, wasn't calculated to the end or failed a check."]}, "run_times": {"this_property": ["The learned potential PET-OMat, first guess at the structure, which DFT may not use (14 atoms): 8 s on 4 vCPUs (AMD EPYC).", "The learned potential PET-OMat, screening and relaxations of candidate slabs, 3 runs (at most 128 atoms): from 78 s (1 face) to 3.9 min (12 faces) on 16 vCPUs, summing to 6.8 min.", "r²SCAN relaxation in a fixed cell, 6 runs (cell with vacuum): from 9 s (42 atoms, 9 k-points, 6 steps) to 46 s (140 atoms, 6 k-points, 5 steps) on 16 vCPUs (AMD EPYC), summing to 2.0 min.", "r²SCAN single point, 9 runs: from 8 s (42 atoms, 16 k-points, cell with vacuum) to 3.3 min (140 atoms, 60 k-points, cell with vacuum) on 16 vCPUs (AMD EPYC), summing to 6.4 min.", "r²SCAN single point, 7 runs: from 7 s (14 atoms, 112 k-points) to 18 s (42 atoms, 16 k-points, cell with vacuum) on 4 vCPUs (AMD EPYC), summing to 77 s.", "r²SCAN single point with band energies, 3 runs (cell with vacuum): from 15 s (70 atoms, 16 k-points, bands at 12 k-points) to 1.8 min (140 atoms, 12 k-points, bands at 22 k-points) on 16 vCPUs (AMD EPYC), summing to 2.5 min.", "r²SCAN single point with band energies, 2 runs (14 atoms, bands at 1 k-point): 5 s (80 k-points) and 5 s (4×4×4 k-mesh) on 4 vCPUs (AMD EPYC).", "HSE06 single point with band energies (14 atoms, 80 k-points, bands at 4 k-points): 16 s on 16 vCPUs (Intel Xeon).", "HSE06 single point, 3 runs (cell with vacuum): from 66 s (42 atoms, 9 k-points) to 12 min (84 atoms, 6 k-points) on 16 vCPUs (AMD EPYC), summing to 14 min.", "Together these used 8.8 vCPU-hours.", "These runs were for 4 cuts of its faces together."]}}